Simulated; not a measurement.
{"formula": "W3MoTe6Se2", "space_group": "P3m1", "property": "refractive index and optical absorption", "method": {"name": "r²SCAN with spin–orbit coupling, by independent particles, with the shift that would give HSE06's gap without the coupling, and without excitons, local fields or phonons", "program": "dft"}, "notes": ["Optical spectrum by independent particles, in the DFT code with r²SCAN and spin–orbit coupling, on the structure that r²SCAN+rVV10 relaxed, without excitons, local fields or phonons. Each transition is smeared by 0.1 eV, which limits how well an onset is placed.", "The remaining notes are on the crystal's structure and ground state.", "The ground state's two gaps alone don't show whether spin–orbit coupling has inverted the bands.", "With spin–orbit coupling a gap in r²SCAN+rVV10 is usually too narrow, unless the bands are inverted, so it needn't be nearer the real one than the gap without."], "caution": "Some of these results are doubtful; see the notes after them.", "values": {"refractive_index_at_589_nm": null, "onset_of_direct_absorption_at_1_per_μm_eV": null}, "structure": {"cell": {"a": 3.474, "c": 27.931}, "sites": [["W", "1a", 0, 0, 0], ["W", "1a", 0, 0, 0.4999], ["W", "1b", "1/3", "2/3", 0.7432], ["Mo", "1b", "1/3", "2/3", 0.2566], ["Te", "1a", 0, 0, 0.1914], ["Te", "1a", 0, 0, 0.3217], ["Te", "1a", 0, 0, 0.6779], ["Te", "1a", 0, 0, 0.8086], ["Te", "1b", "1/3", "2/3", 0.0654], ["Te", "1b", "1/3", "2/3", 0.9346], ["Se", "1b", "1/3", "2/3", 0.4423], ["Se", "1b", "1/3", "2/3", 0.5575]], "relaxed_in": "r²SCAN+rVV10", "starting_structure": "a calculated one from the Alexandria database"}, "ground_state": {"method": "r²SCAN+rVV10", "program": "dft", "energy_above_hull_meV_per_atom": 42, "magnetic_order": "none"}, "notes_on_the_results": {"notes": ["Since the unshifted direct gap with the coupling is so narrow, none of the figures in these notes is given as a value.", "Every transition is moved up by 0.25 eV, which without the coupling would make the least direct gap 0.60 eV, as in HSE06. The coupling narrows r²SCAN's least direct gap by 0.21 eV, to 0.15 eV, which the shift makes 0.39 eV. It narrows r²SCAN's band gap by 0.21 eV, and the same change turns the 0.60 eV in HSE06 into 0.39 eV.", "Averaged over polarisations, absorption reaches 1 per μm (10⁴ cm⁻¹) at 1.17 eV, which is 0.78 eV above the band gap of 0.39 eV, and 10 per μm at 1.65 eV. At 589 nm (2.10 eV) it is 26 per μm. Direct absorption that is under 1 per μm, but can still matter in a thick piece, begins at the least direct gap of 0.39 eV.", "Some polarisation reaches 1 per μm at 1.14 eV, and at 1.55 eV all of them do, a spread of 0.41 eV. By axis, it is first reached at 1.14 eV across c and 1.55 eV along c.", "Up to 7 eV, the mean ε₂, smoothed by 0.1 eV, has peaks of 15 at 2.8 eV and 15 at 4.8 eV.", "With the ions held, the mean permittivity is 14.51 in the static limit, for a long-wave index of 3.81 and a birefringence of 0.799. At 589 nm the mean refractive index is 4.23 (4.48 across c and 3.77 along c), with a birefringence of 0.713. That photon's energy lies above the direct gap, so the index there is the real part of a complex one, and can change fast with the wavelength. The mean index doesn't rise from 656 nm to 486, where it is 4.52 and 4.25, so it has no Abbe number.", "Sunlight (AM1.5G) offers 67.0 mA/cm² above the band gap of 0.39 eV, of which a film 500 nm thick on a mirror, with no reflection at its front, absorbs 42.6. With only the radiative loss of a perfect absorber with that gap, the film's efficiency would be 5.5%.", "Without the coupling, by the same functional and shift, absorption would reach 1 per μm at 1.38 eV, which is 0.78 eV above its band gap of 0.60 eV; the spread between polarisations would be 0.38 eV; at 589 nm the absorption would be 27 per μm and the index 4.40; the film's efficiency would be 10.2%.", "Local fields would lower the index and the absorption most for light polarised perpendicular to its layers. The shift exceeds the unshifted direct gap with the coupling, so the strength of the absorption near the edge is uncertain. The coupling could be strong enough here to have inverted the bands, which this crystal's symmetry wouldn't show. If it has, this isn't an ordinary insulator's spectrum. With the coupling the unshifted direct gap is under 0.15 eV. In this sum one k-point at so narrow a gap stands for its whole cell of the mesh, or is missed, so the absorption near the edge and the permittivity can be out several times over.", "The remaining notes are on the crystal's structure and ground state.", "In r²SCAN+rVV10, a gap as narrow as this crystal's is often half the real one, or less."], "on_the_method": {"known_error": "Our tests don't cover a spectrum that fails its checks."}}, "run_times": {"this_property": ["r²SCAN single point, 2 runs (12 atoms): 12 s (49 k-points) and 19 s (144 k-points) on 4 vCPUs (AMD EPYC).", "r²SCAN single point with band energies (12 atoms, 144 k-points, bands at 61 k-points): 18 s on 16 vCPUs (AMD EPYC).", "r²SCAN single point with band energies (12 atoms, 144 k-points, bands at 5 k-points): 24 s on 4 vCPUs (AMD EPYC).", "HSE06 single point with band energies (12 atoms, 64 k-points, bands at 5 k-points): 73 s on 16 vCPUs (AMD EPYC).", "HSE06 single point (12 atoms, 64 k-points): 39 s on 16 vCPUs (AMD EPYC).", "r²SCAN+SOC single point with band energies (12 atoms, 64 k-points, with a search for the band edges over many further k-points): 18 s on 16 vCPUs (AMD EPYC).", "r²SCAN+SOC ground state and band symmetries (12 atoms, 128 k-points): 2.0 min on 16 vCPUs (AMD EPYC).", "r²SCAN+SOC single point with independent-particle optics (12 atoms, 144 k-points, 3,888-point k-mesh for the optics, 332 bands): 15 min on 16 vCPUs (AMD EPYC).", "r²SCAN single point with independent-particle optics (12 atoms, 144 k-points, 3,888-point k-mesh for the optics, 166 bands): 2.6 min on 16 vCPUs (AMD EPYC).", "r²SCAN single point with independent-particle optics (12 atoms, 144 k-points, 166 bands, k·p interpolation between the k-points): 1.8 min on 4 vCPUs (AMD EPYC).", "Together these used 6.2 vCPU-hours."]}}